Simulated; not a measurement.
{"formula": "Na2TlVCl6", "space_group": "P1", "property": "magnetic ground state among collinear orders", "method": {"name": "r²SCAN+U+rVV10 (U = 1 eV on V)", "program": "dft", "known_error": "On oxides and halides with a U in our tests, it told rightly whether a magnet has a net moment or is an antiferromagnet in 158 of 184, missed measured ordered moments by 0.3 μB on average, and gave an order to 10 of 11 that really have none. Its competing phases and elements may have used any of our builds. Put on one zero, their energies agreed within 0.13 meV per atom in nine of ten, but about one magnetic run in fifty ended in another state."}, "notes": ["The moments are spins alone, and a site's is that within a sphere whose radius is about 0.4 of its atom's shortest bond.", "The values with spin–orbit coupling rest on a further run, with no atom moved and the spins started along c. All the others leave it out.", "In our tests on five chlorides and bromides, the gap in r²SCAN with a U was up to 1.5 eV too narrow.", "With a U, an order of the d orbitals can distort a crystal far more than it really does."], "caution": "Some of these results are doubtful; see the notes after them.", "structure": {"cell": {"a": 6.821, "b": 6.842, "c": 7.388, "alpha": 62.7, "beta": 62.82, "gamma": 60.38}, "sites": [["Na", "1a", 0, 0, 0], ["Na", "1a", 0.4747, 0.4745, 0.5735], ["Tl", "1a", 0.1902, 0.1883, 0.4254], ["V", "1a", 0.6669, 0.6667, 0.9979], ["Cl", "1a", 0.0364, 0.7271, 0.7867], ["Cl", "1a", 0.2885, 0.6362, 0.2328], ["Cl", "1a", 0.4523, 0.0301, 0.7831], ["Cl", "1a", 0.6389, 0.8377, 0.2326], ["Cl", "1a", 0.7375, 0.4486, 0.7806], ["Cl", "1a", 0.8327, 0.2883, 0.2349]], "relaxed_in": "r²SCAN+U+rVV10 (U = 1 eV on V)", "starting_structure": "a calculated one from the Alexandria database"}, "values": {"magnetic_order": "ferromagnetic", "kind_of_order_is_decided_in_this_method": false, "net_moment_μB_per_formula_unit": 2.0, "magnetisation_T": 0.092, "site_moments_μB": {"V": 1.76}, "with_spin_orbit": {"sizes_of_spin_moments_μB": {"V": 1.76}, "net_spin_moment_μB_per_formula_unit": 2.0}, "without_it_on_the_same_k_points": {"sizes_of_spin_moments_μB": {"V": 1.76}, "net_spin_moment_μB_per_formula_unit": 2.0}, "list_of_orders": [{"order": "parallel spins", "energy_meV_per_magnetic_atom": 0}, {"order": "spins opposed in none of the V–V pairs at 6.82 Å, all at 6.84 Å and none at 7.39 Å", "energy_meV_per_magnetic_atom": 0.0}, {"order": "spins opposed in none of the V–V pairs at 6.82 Å, all at 6.84 Å and all at 7.39 Å", "energy_meV_per_magnetic_atom": 0.1}, {"order": "spins opposed in all of the V–V pairs at 6.82 Å, none at 6.84 Å and all at 7.39 Å", "energy_meV_per_magnetic_atom": 0.2}]}, "ground_state": {"method": "r²SCAN+U+rVV10", "program": "dft", "energy_above_hull_meV_per_atom": 50}, "notes_on_the_results": {"notes": ["By their coarse meshes of k-points, the list's energies can be several meV off.", "The lowest orders that were compared lie within 1 meV per magnetic atom of each other, so in this method the crystal would order only below about 10 K, if at all, unless other pairs of spins couple more strongly.", "The crystal's structure is within 0.1 Å of space group R3.", "The crystal's relaxation began in space group R3 with 10 atoms in the primitive cell, and didn't keep that symmetry.", "The magnetic order is undecided, since the lowest states are too close to rank with confidence. One of them has opposed spins and no net moment, and the values are for another.", "This is the lowest state found from nine collinear starts. The list's distances and energies, per V, are from rougher runs with fewer k-points, on the structure relaxed from parallel spins. With the full k-points, and relaxed only where that promised a gain, the best other state lies within 0.1 meV per V of it. The gap depends on the order: in r²SCAN+U+rVV10 and on the same k-points, another state, with opposed spins and no net moment, has a gap that is 0.16 eV wider. The list leaves out further states, from +0.2 up.", "The electrons with a U may settle in several states, and this is the lowest that a search found in this cell. The orbitals with a U have less symmetry than the starting structure, and the atoms were free to follow. A run that starts from free atoms' orbitals, with high parallel spins, ends instead in a metal. That lies 37 meV per atom above the lowest state that a search of the orbitals finds, with both on a starting guess that a learned potential had relaxed and DFT hadn't."]}}